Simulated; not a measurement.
{"fragment": "O", "formula": "O", "covered_by": "O*, 6 in the cell, or 6.6 a nm²", "face": "CoAl(110)", "about": "Part of a network of reactions for the thermal atomic layer deposition of CoAl on itself. The slab was cut from the crystal at rev-vdW-DF2's lattice (a = 2.839 Å), and is 6.2 Å thick, with its lowest 50% of atoms held and Al and Co outermost. It's the face that NiAl and RhAl have lowest in rev-vdW-DF2, and its surface energy is 5% above that of CoAl's own lowest, (210), at the middle of the film's range of chemical potentials. In rev-vdW-DF2's tests of this slab with Cl, CO and an adatom, a finer k-mesh than the energies' moved an energy of adsorption by up to 0.02 eV (0.8%), a wider cell (where the site was the same) by 0.006 eV (0.3%), and more held layers by 0.04 eV (1.9%), where the percentages are of those energies' mean size. The clean slab has no moment in rev-vdW-DF2, but r²SCAN+rVV10 has a magnetic state that is 41 meV an atom lower, which isn't used.", "method": "Plane-wave PAW DFT in our DFT code. rev-vdW-DF2 made the structures and vibrations, from starts that learned potentials proposed, and r²SCAN+rVV10, optB88-vdW and RPBE are single points on those structures. optB88-vdW is close kin to rev-vdW-DF2, so their agreement shows little. RPBE has no dispersion, so it binds large fragments too weakly, to the slab and to each other. A star marks what is adsorbed. Energies are electronic, with no zero-point energy unless they say so. PET-MAD ran with D3 dispersion. The slab is Al32Co32, with its lowest 32 atoms held, in a cell of 0.91 nm² by 20 Å, with a dipole correction. Its k-mesh is 2×2 shifted for structures and 3×3 shifted for energies, which are extrapolated from a Gaussian smearing of 0.2 eV. Each energy had a search for lower electronic states. rev-vdW-DF2's also tested for a magnet, and the other methods have spin only where it found one. In a bond or a structure the slab's atoms are marked (s) and the layer's (l), and z is from the slab's highest atom under the layer alone. Atoms count as bonded within 1.22 times the sum of their covalent radii plus 0.1 Å, and hollows of different stacking aren't told apart. Wavenumbers are with the slab held still, so by the reduced mass the stretch of a bond to one of its atoms is too low, by up to about half where that atom is much the lighter. The layer is held still too, so the stretch of a heavy atom's bond to one of its light atoms can be several times too low. The layer's copies are spectators, and whatever the equation names is added to them. Every structure has that same count, which stay whole on the slab but are arranged anew, and its energy is taken against the layer alone, as its own search arranged it, which needn't be the lowest way. What is added can squeeze the spectators into the rest of a small cell, which can cost more than on a wide face at this coverage. Only a metal atom that is added, bare or in a complex, may bond to spectators, and not if one of its ligands is their like. Any other bond to one counts as another species, and so as another step. Whether such a layer would form, or last at a process's temperature, isn't tested here.", "the_layer_alone_in_rev-vdW-DF2": {"copies_by_their_bonds": {"O to 2 Al and 1 Co": 6}}, "known_errors": ["Against 9 binding energies of H, O and small molecules on Ru, Rh and Ir, derived from measurements, the mean absolute error was 0.33 eV (29% of the mean size) in rev-vdW-DF2, 0.49 (43%) in r²SCAN+rVV10, 0.33 (29%) in optB88-vdW and 0.29 (25%) in RPBE. In rev-vdW-DF2, all of them were too strong. RPBE's error is mostly that of NH₃ and two alkanes, which it binds too weakly or not at all. In rev-vdW-DF2, 7 differences between them of over 0.2 eV (0.61 on average) were 25% off, and 100% had the right sign. So rev-vdW-DF2 missed our pass mark (0.2 eV and 25%, with differences under 50% off and 85% right in sign). Trends between faces are barely tested. No measured case had a halogen, a precursor or a large ligand, or was on Mo or a compound.", "That check is of clean faces. Among spectators only two values were checked, water's binding among O on Ru and CO's barrier to burning among O on Rh (with 0.44 of a layer, against the measured 0.5), and the mean absolute error was 0.18 eV (20% of the mean size) in rev-vdW-DF2, 0.33 (37%) in r²SCAN+rVV10, 0.18 (21%) in optB88-vdW and 0.27 (30%) in RPBE. These are too few for a pass.", "A lower arrangement may exist. A fragment that is no step's reactant has seldom had such a start.", "Of 161 random states and tops on covered faces, a search twice as long from another seed found one lower by over 0.1 eV for 29 (18%), by 1.12 eV at most, and only a higher one for 25. It found one for 1 of the 2 that had none.", "In 14 random cases with no spin in the narrower cells, VASP's r²SCAN+rVV10 gave the saddles' heights over their two ends within 0.008 eV of this program's on average (1.0% of their mean size), and 0.04 eV at worst."], "search": "The learned potential PET-MAD relaxed 72 starts, and then 32 changes to the lowest. Another learned potential relaxed the lowest again. DFT relaxed 5 of the proposed structures.", "reaction": "H2O(g) → O* + H2(g)", "its_energy_eV": {"covered": {"rev-vdW-DF2": -0.94, "r²SCAN+rVV10": -1.12, "optB88-vdW": -1.09, "RPBE": -0.53, "range": "0.59 eV, 64% of their mean size (0.18 eV without RPBE)", "signs": "agree"}, "clean": {"rev-vdW-DF2": -0.77, "r²SCAN+rVV10": -0.83, "optB88-vdW": -0.92, "RPBE": -0.31}}, "rise_from_the_clean_face_eV": {"rev-vdW-DF2": -0.17, "r²SCAN+rVV10": -0.29, "optB88-vdW": -0.17, "RPBE": -0.21, "range": "0.12 eV, 57% of their mean size (0.12 eV without RPBE)", "signs": "agree"}, "in_rev-vdW-DF2": {"bonded": "O to 2 Al and 1 Co", "bonded_on_the_clean_face": "O to 2 Al and 1 Co", "bonds_to_the_slab_Å": {"O1–Al(s)": [1.8, 1.8], "O1–Co(s)": [1.93]}, "bader_charge_e": -1.46, "work_function_eV": {"the_layer_alone": 5.72, "with_it": 5.88}, "moment_of_the_cell_μB": {"the_layer_alone": 0.0, "with_it": 0.37}, "wavenumbers_cm-1": "306 488 547", "sum_of_the_atoms_moments_without_their_signs_μB": {"about": "Some moments are opposed, so a change in the cell's moment may be one of their order.", "the_layer_alone": 4.4, "with_it": 5.7}, "to_the_nearest_spectators_Å": ["O1–O(l) 2.91", "O1–O(l) 3.93", "O1–O(l) 4.10"], "structure_Å": "O1 0.00 0.00 0.70; Al(s) -1.34 -0.85 -0.17; Al(s) 0.32 1.47 -0.29; Co(s) 1.16 -0.84 -0.60; O(l) -1.66 -2.39 0.69; O(l) -3.25 2.21 0.69; O(l) 3.30 -2.43 0.69"}, "notes_on_the_results": {"doubts": ["O* has a moment, but r²SCAN+rVV10 would make the whole slab a magnet. So that method ran without spin, and its energy includes rev-vdW-DF2's change with spin, of -0.05 eV.", "The layer alone has a moment, but r²SCAN+rVV10 would make the whole slab a magnet. So that method ran without spin, and its energy includes rev-vdW-DF2's change with spin, of -0.03 eV."]}, "run_times": ["a search for a fragment's layers with the learned potential PET-MAD (80 atoms): 2,320 s on 16 vCPUs (AMD EPYC).", "anneals by molecular dynamics, and relaxations with a learned potential, and not DFT (70 atoms): 84 s on one shared H100.", "relaxations with a learned potential, and not DFT, 2 runs (70 to 71 atoms): 1 to 2 s each on one shared H100.", "rev-vdW-DF2 relaxation of a slab in our DFT code, 9 runs (70 to 71 atoms): 29 to 105 s each on 16 vCPUs (AMD EPYC, Intel Xeon).", "rev-vdW-DF2 single point on a slab in our DFT code, with a search for lower electronic states, 6 runs (70 to 71 atoms): 16 to 1,247 s each on 16 vCPUs (AMD EPYC, Intel Xeon).", "a search for a fragment's poses with the learned potential PET-MAD (65 atoms): 69 s on 16 vCPUs (AMD EPYC).", "a search for a fragment's poses among spectators with the learned potential PET-MAD (71 atoms): 197 s on 16 vCPUs (AMD EPYC).", "r²SCAN+rVV10 single point on a slab in our DFT code, with a search for lower electronic states, 2 runs (70 to 71 atoms): 53 to 88 s each on 16 vCPUs (AMD EPYC).", "optB88-vdW single point on a slab in our DFT code, with a search for lower electronic states, 2 runs (70 to 71 atoms): 354 to 590 s each on 16 vCPUs (Intel Xeon).", "RPBE single point on a slab in our DFT code, with a search for lower electronic states, 2 runs (70 to 71 atoms): 139 to 302 s each on 16 vCPUs (AMD EPYC, Intel Xeon).", "rev-vdW-DF2 force constants of an adsorbate by finite differences in our DFT code (71 atoms): 103 s on 16 vCPUs (Intel Xeon)."]}